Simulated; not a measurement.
{"formula": "Zr6In2Al", "space_group": "P-62m", "property": "orbital make-up of the electronic states", "method": {"name": "r²SCAN, with Löwdin's projections of the states", "program": "our DFT code", "known_error": "In our tests on 61 crystals, our DFT code and VASP agreed within 0.05 eV on a centre and 1 point on a share nine times in ten, but another choice of orbitals often changes a share by 10 to 60% of itself, and typically moves a centre by 0.1 eV, or by 0.3 for an early metal's d and 0.7 for a metal's p."}, "notes": ["Our DFT code projects the states on free atoms' orbitals, made orthogonal by Löwdin's method, and our own script averages over energy, so counts and shares are approximate.", "A shell's centre is the mean energy of the middle 80% of its filled states, over all its element's atoms, and its marks are the means around their 10% and 90% points. Its count includes its share of the bonds, so a formally empty shell has one too.", "Energies are from the Fermi level, and states are counted down to −17 eV. A shell may have gaps between its marks, so its centre is a mean and needn't be a level. Weight in a distant band can pull a mark far out, and the centre too.", "Densities of states are of both spins, and are converged to about 5%, except beside narrow peaks and in dips. Those at the Fermi level are averaged over about 0.1 eV, so beside a steep edge they take in its tail.", "The rest of the states lies in shells that aren't named, such as most elements' outer s, or in no orbital, as between the atoms. Most metals' empty p shells aren't projected on, so their neighbours' counts and shares take in part of that weight.", "These states are calculated without spin–orbit coupling, which would split In 5p."], "values": {"filled_shells": {"Zr 4d": {"electrons_per_atom": 3.0, "centre_eV": -1.19, "lower_mark_eV": -3.7, "upper_mark_eV": -0.2}, "In 5s": {"electrons_per_atom": 1.2, "centre_eV": -5.81, "lower_mark_eV": -7.0, "upper_mark_eV": -3.2}, "In 5p": {"electrons_per_atom": 2.5, "centre_eV": -1.92, "lower_mark_eV": -4.0, "upper_mark_eV": -0.5}, "Al 3p": {"electrons_per_atom": 2.4, "centre_eV": -1.79, "lower_mark_eV": -3.6, "upper_mark_eV": -0.4}}, "states_at_the_fermi_level_per_eV_per_atom": 0.95, "mean_states_per_eV_per_atom_in_ranges_from_the_fermi_level": {"−1.5 to 0 eV": 1.22, "−0.3 to 0 eV": 1.48, "0 to 0.3 eV": 0.77, "0 to 1.5 eV": 0.82}, "shares_at_the_fermi_level_percent": {"Zr 4d": 81, "In 5p": 6, "Al 3p": 5, "In 5s": 1, "the rest": 7}, "states_at_the_fermi_level_per_eV_per_atom_of_its_element": {"Zr 4d": 1.16, "In 5s": 0.025, "In 5p": 0.24, "Al 3p": 0.47}}, "structure": {"cell": {"a": 8.06, "c": 3.606}, "sites": [["Zr", "3f", 0.2649, 0, 0], ["Zr", "3g", 0.6148, 0, 0.5], ["In", "2c", "1/3", "2/3", 0], ["Al", "1b", 0, 0, 0.5]], "relaxed_in": "r²SCAN", "starting_structure": "a calculated one from the Alexandria database"}, "ground_state": {"method": "r²SCAN", "program": "our DFT code", "energy_above_hull_meV_per_atom": 79, "magnetic_order": "none"}, "notes_on_the_results": {"notes": ["Within 1.5 eV of the Fermi level the density of states, per eV and atom and averaged over about 0.1 eV, is highest (1.66) at −0.25 eV. It stays above half of that from −0.78 to +0.08 eV. Within 1.5 eV of the Fermi level it is lowest (0.67) at −0.90 eV."]}, "run_times": {"this_property": ["Our DFT code, r²SCAN single point with density of states (9 atoms, 250 k-points, 1,800-point k-mesh for the density of states): 24 s on 16 vCPUs (AMD EPYC)."]}}